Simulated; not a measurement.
{"formula": "Fe3Pd5", "space_group": "Cmmm", "property": "Raman spectrum", "method": {"name": "harmonic modes at Γ, from force constants by displacements in r²SCAN", "program": "The DFT code, with our own scripts for the modes and their symmetries", "known_error": "In our tests on 8 metals, half of 23 measured Raman lines were met within 2.1%, but three were 13 to 15% off."}, "notes": ["The lines' areas aren't calculated.", "Scattering by magnons is left out.", "The k-points can move a metal's low modes far: in our tests a denser mesh raised one by half in one metal, and made a large imaginary one real in another.", "The remaining notes are on the crystal's structure and ground state.", "r²SCAN puts the magnetic metals Cr, Fe and Co too low in energy beside many of their compounds, so one that has been made can seem unstable, most of all where that element is among its competing phases.", "r²SCAN can give a metal moments that are too large, or that the real one lacks, and can choose the wrong order."], "caution": "Some of these results are doubtful; see the notes after them.", "values": {"lines_allowed_by_symmetry": 6, "strongest_line_cm-1": null, "strongest_line_percent_of_area": null, "strongest_line_efficiency_1e-9_per_cm_per_sr": null, "total_efficiency_1e-9_per_cm_per_sr": null, "lines": [{"frequency_cm-1": 119, "symmetry": "Ag", "kinetic_energy_and_motion": "Pd 67%, Fe 33%"}, {"frequency_cm-1": 139, "symmetry": "B1g", "kinetic_energy_and_motion": "Pd 74%, Fe 26%"}, {"frequency_cm-1": 168, "symmetry": "B3g", "kinetic_energy_and_motion": "Fe 100%"}, {"frequency_cm-1": 169, "symmetry": "B2g", "kinetic_energy_and_motion": "Pd 100%"}, {"frequency_cm-1": 181, "symmetry": "Ag", "kinetic_energy_and_motion": "Fe 67%, Pd 33%"}, {"frequency_cm-1": 203, "symmetry": "B1g", "kinetic_energy_and_motion": "Fe 74%, Pd 26%"}], "optical_modes_by_where_symmetry_allows_them": {"Raman": "2Ag + 2B1g + B2g + B3g", "infrared": "4B1u + 5B2u + 5B3u", "neither Raman nor infrared": "Au"}}, "structure": {"cell": {"a": 7.594, "b": 7.77, "c": 3.816}, "sites": [["Fe", "2a", 0, 0, 0], ["Fe", "4j", 0, 0.2532, 0.5], ["Pd", "2b", 0.5, 0, 0], ["Pd", "4e", 0.25, 0.25, 0], ["Pd", "4h", 0.2368, 0, 0.5]], "relaxed_in": "r²SCAN", "starting_structure": "a calculated one, made by putting other elements into a structure from the Materials Project or the Crystallography Open Database and relaxing it with the learned potential PET-OMat"}, "ground_state": {"method": "r²SCAN", "program": "dft", "energy_above_hull_meV_per_atom": 18, "magnetic_order": "ferromagnetic"}, "notes_on_the_results": {"notes": ["In r²SCAN the crystal has no gap, so any laser would be in resonance.", "A separate calculation of its harmonic spectrum, by frozen waves, found no imaginary mode at its own wavevectors.", "The remaining notes are on the crystal's structure and ground state.", "Another structure of this formula, one from Alexandria in space group P4/mmm, lies 14 meV per atom below the crystal."]}, "run_times": {"this_property": ["r²SCAN finite-difference Γ-point phonons with their ground state (8 atoms, 800 k-points, spin-polarised): 16 min on 16 vCPUs (Intel Xeon)."]}}